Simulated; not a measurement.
{"formula": "PtRhSnO6", "space_group": "P4_2nm", "property": "Mössbauer parameters", "of": {"nucleus": "119Sn"}, "method": {"name": "r²SCAN", "program": "dft", "known_error": "In our tests its isomer shifts missed 27 measured ones by 0.12 mm/s on average, and its splittings were typically a quarter off, and too large for tin(II)."}, "notes": ["The parameters are for atoms at rest. Velocities are for the γ ray of 23.87 keV. The splitting has the sign of eQVzz, for the excited level's tabulated quadrupole moment Q of −132 mb (Stone, IAEA, INDC(NDS)-0833, 2021).", "The hyperfine field rests on the calculated magnetic order, leaves out its orbital and dipolar parts, and isn't given as a value. At Sb in Pd₂MnSb it was 15% too large (Phys. Rev. C 13, OSTI 7362589).", "The isomer shift is against CaSnO₃ or SnO₂, from the density at the nucleus by a straight line that is fitted to the measured shifts of 27 sites. How well it ranks similar crystals hasn't been tested.", "Spin–orbit coupling is left out, which can move the gradients at and beside Pt and Sn. In our tests it moved some heavy elements' by next to nothing, and Bi's in Bi₂Se₃ by over half.", "The gradients are those of the magnetic state, whose order, uneven filling of the orbitals or slight distortion can give a site a gradient or an asymmetry that the structure's symmetry forbids.", "The remaining notes are on the crystal's structure and ground state.", "The magnetic orders were compared without spin–orbit coupling, which is strong on Rh, and can change which is lowest.", "r²SCAN can choose the wrong magnetic order, or give one to a crystal that really has none."], "caution": "The crystal's structure or ground state is in some doubt; see the notes after the results.", "values": {"sites": {"Sn": {"isomer_shift_mm_per_s": 0.2, "quadrupole_splitting_mm_per_s": -0.67, "Vzz_1e21_V_per_m2": 7.87, "asymmetry": 0.37, "Vzz_axis": "at right angles to c", "contact_hyperfine_field_T": null}}}, "structure": {"cell": {"a": 4.592, "c": 9.511}, "sites": [["Pt", "2a", 0, 0, 0], ["Rh", "2a", 0, 0, 0.3359], ["Sn", "2a", 0, 0, 0.6669], ["O", "4c", 0.1866, 0.1866, 0.1681], ["O", "4c", 0.1942, 0.1942, 0.4991], ["O", "4c", 0.1967, 0.1967, 0.8362]], "relaxed_in": "r²SCAN", "starting_structure": "a calculated one from the Alexandria database"}, "ground_state": {"method": "r²SCAN", "program": "dft", "energy_above_hull_meV_per_atom": 48, "magnetic_order": "antiferromagnetic", "kind_of_order_is_decided_in_this_method": false}, "notes_on_the_results": {"notes": ["At Sn the calculation gives a contact hyperfine field of size 0.6 T.", "By Löwdin's projections, Sn's valence shell holds 0.83 s and 1.45 p electrons, of which the p orbital along the axis of Vzz holds 0.46 electrons, and the two across it 0.49 each on average. These counts move charge from anions to cations, so they compare only between sites with like neighbours, and to about 0.03 electron. In our tests an imbalance of under 0.2 electron followed the gradient poorly. In a few test crystals an s electron was worth about +3.6 mm/s of shift, and a p electron −0.4.", "The remaining notes are on the crystal's structure and ground state.", "The magnetic order is undecided, since the lowest states are too close to rank with confidence.", "The gap depends on the order: in r²SCAN and on the same k-points, another state, with a net moment of 1.0 μB per formula unit, has a gap that is 0.12 eV narrower.", "The ground state's band edges weren't searched for again with spin–orbit coupling, so its gap with that may be too wide.", "Without a U, the gap in r²SCAN of a compound with moments on an open d shell can be several times too narrow."]}, "run_times": {"this_property": ["r²SCAN single point with electric field gradients (36 atoms, 100 k-points, spin-polarised): 35 s on 16 vCPUs (AMD EPYC).", "r²SCAN single point (36 atoms, 100 k-points, spin-polarised): 42 s on 16 vCPUs (AMD EPYC).", "Together these used 21 vCPU-minutes."]}}